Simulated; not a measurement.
{"formula": "CaRh3Sn2", "space_group": "P6mm", "property": "relaxed structure and formation energy", "method": {"name": "r²SCAN", "program": "dft", "known_error": "On alloys and other crystals with few anions or none in our tests, it missed measured formation enthalpies by 0.05 eV per atom and volumes by 1.5% on average. Its competing phases and elements may have used any of our builds. Put on one zero, their energies agreed within 0.13 meV per atom in nine of ten, but about one magnetic run in fifty ended in another state."}, "notes": ["The values with spin–orbit coupling rest on a further run, with no atom moved. All the others leave it out.", "The hull is built from a list of measured and predicted phases of these elements, in the same method. Most of those were relaxed by a learned potential and then loosely by DFT, which in a few left the potential's cell as it was.", "In our tests the cohesive energies of 22 transition metals missed by 0.4 eV per atom on average, and a compound carries its elements' errors in proportion.", "The states at the Fermi level are averaged over about 0.1 eV.", "The formation energy is relative to fcc Ca, fcc Rh and grey Sn.", "Our list of phases has no other structure of this formula, so none was compared.", "r²SCAN puts grey tin, the reference for Sn, about 0.1 eV per atom too far below white tin, the metal (against the real difference in Mehl et al., arXiv:2010.07168). So a metal's formation energy can be about 0.1 eV too high for each Sn atom, as our fit to measured intermetallics also finds, with a wide scatter. That changes its energy above the hull only where elemental Sn is a competing phase."], "values": {"formation_energy_eV_per_atom": -0.603, "energy_above_hull_meV_per_atom": 0, "cohesive_energy_eV_per_atom": 4.76, "band_gap_eV": 0.0, "states_at_fermi_level_per_eV_per_atom": 0.45, "unenhanced_sommerfeld_coefficient_mJ_per_K2_per_mol_of_atoms": 1.06, "density_g_per_cm3": 8.14, "volume_Å3_per_atom": 19.92, "magnetic_order": "none", "formation_energy_with_spin_orbit_eV_per_atom": -0.599, "band_gap_with_spin_orbit_eV": 0.0, "states_at_fermi_level_with_spin_orbit_per_eV_per_atom": 0.46, "dimensions_of_bonding": 3, "is_polar": true, "nearest_neighbours_Å": {"Rh–Sn": 2.64, "Ca–Rh": 3.01}, "neighbours": {"Ca": "6 Rh at 3.01 Å and 6 Sn at 3.56 Å", "Rh": "4 Sn (2 at 2.64 and 2 at 2.66 Å), 4 Rh at 2.89 Å and 2 Ca at 3.01 Å", "Sn": "6 Rh (3 at 2.64 and 3 at 2.66 Å), 3 Sn at 3.34 Å and 3 Ca at 3.56 Å"}, "lowest_mixture_of_other_formulas": [{"formula": "Ca2Rh4Sn3", "space_group": "Cmce", "share_of_atoms": 0.75, "formation_energy_eV_per_atom": -0.651, "structure_is_from": "OQMD"}, {"formula": "Rh2Sn", "space_group": "Pnma", "share_of_atoms": 0.25, "formation_energy_eV_per_atom": -0.373, "structure_is_from": "the Materials Project"}], "energy_above_that_mixture_meV_per_atom": -21}, "structure": {"cell": {"a": 5.787, "c": 4.121}, "sites": [["Ca", "1a", 0, 0, 0], ["Rh", "3c", 0.5, 0, 0.2036], ["Sn", "2b", "1/3", "2/3", 0.7011]], "relaxed_in": "r²SCAN", "before_relaxation": {"source": "a calculated one from the Alexandria database", "space_group": "P6mm", "cell": {"a": 5.842, "c": 4.155}, "sites": [["Ca", "1a", 0, 0, 0], ["Rh", "3c", 0.5, 0, 0.1991], ["Sn", "2b", "1/3", "2/3", 0.6966]]}}, "notes_on_the_results": {"notes": ["DFT reaches this structure both by itself and after a learned potential has taken the relaxation's first steps. No distortion of lower symmetry was looked for, except any that an order of spins or orbitals brings, so the crystal may be unstable against one.", "No lower state came from starting with parallel spins."]}, "run_times": {"relaxation_and_ground_state": ["The learned potential PET-MAD, first guess at the structure, which DFT may not use (6 atoms): 11 s on 4 vCPUs (AMD EPYC).", "r²SCAN single point, 6 runs (6 atoms): from 8 s (324 k-points, light settings) to 17 s (972 k-points) on 4 vCPUs (AMD EPYC), summing to 74 s.", "r²SCAN relaxation, 2 runs (6 atoms): 12 s (175 k-points, 4 steps) and 22 s (441 k-points, 6 steps) on 4 vCPUs (AMD EPYC).", "r²SCAN relaxation (6 atoms, 972 k-points, 3 steps): 8 s on 16 vCPUs (AMD EPYC).", "r²SCAN single point with band energies (6 atoms, 490 k-points, bands at 171 k-points): 20 s on 4 vCPUs (AMD EPYC).", "r²SCAN single point with density of states (6 atoms, 175 k-points, 1,400-point k-mesh for the density of states): 15 s on 4 vCPUs (AMD EPYC).", "r²SCAN+SOC single point with density of states (6 atoms, 175 k-points, 1,400-point k-mesh for the density of states): 20 s on 16 vCPUs (AMD EPYC).", "Together these used 18 vCPU-minutes."]}}